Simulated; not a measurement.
{"series": "Ru(EtCp)(dmpd)* → Ru(cyclo[C(CHCH3)CHCHCHCH])(dmpd)* + H* (dmpd is 2,4-dimethylpentadienyl, C7H11) (EtCp is ethylcyclopentadienyl, C7H9), on the clean faces of conductors", "what_changes": "the face", "about": "These values are gathered from the members' own records, and the series may have further members that aren't given here. A pair of members is compared in the methods that have both. The methods disagree on it if two put it in opposite orders, each by more than any stated margin, and it's otherwise too close to tell if one is within that margin. Signs are counted likewise. A percentage is null where the mean size is within the margin. Agreement between methods doesn't show that they're right.", "quantities": [{"quantity": "the reaction's energy, in eV", "methods_and_checks": ["Plane-wave PAW DFT. rev-vdW-DF2 made the structures and vibrations, from starts that learned potentials proposed, and r²SCAN+rVV10, optB88-vdW and RPBE are single points on those structures. optB88-vdW is close kin to rev-vdW-DF2, so their agreement shows little, and RPBE has no dispersion, so it binds large fragments too weakly. A star marks what is adsorbed. Each fragment is alone in its cell on a clean face, where a film that grows is crowded and rough. Energies are electronic, with no zero-point energy unless they say so. Against 9 binding energies of H, O and small molecules on Ru, Rh and Ir, derived from measurements, the mean absolute error was 0.33 eV (29% of the mean size) in rev-vdW-DF2, 0.49 (43%) in r²SCAN+rVV10, 0.33 (29%) in optB88-vdW and 0.29 (25%) in RPBE. In rev-vdW-DF2, all of them were too strong. RPBE's error is mostly that of NH₃ and two alkanes, which it binds too weakly or not at all. In rev-vdW-DF2, 7 differences between them of over 0.2 eV (0.61 on average) were 25% off, and 100% had the right sign. So rev-vdW-DF2 missed our pass mark (0.2 eV and 25%, with differences under 50% off and 85% right in sign). Trends between faces are barely tested. No measured case had a halogen, a precursor or a large ligand, or was on Mo or a compound. In all 26 whole reactions that were checked against tabulated enthalpies (of metal halides, carbonyls and RuO₄), all four methods put the way from the gaseous precursor to the film too far uphill, by a mean 1.6 to 1.9 eV a molecule (47% to 57% of the mean size). Their spread doesn't show this error, and how it's shared among the steps is unknown."], "members": [{"member": "Ru(0001)", "note": "Ru(EtCp)(dmpd)* is taken as it lands from the gas, with no full bond from its Ru to the slab. A form with one may be much lower, and may be the one in which it lands on another face. Ru(cyclo[C(CHCH3)CHCHCHCH])(dmpd)* has a ring that lies on the slab, and holds its Ru by only one carbon, so it's well on the way to splitting.", "rev-vdW-DF2": -2.78, "r²SCAN+rVV10": -3.01, "optB88-vdW": -2.47, "RPBE": -1.11}, {"member": "Ru(10-11)", "note": "Ru(EtCp)(dmpd)* is taken as it lands from the gas, with no full bond from its Ru to the slab. A form with one may be much lower, and may be the one in which it lands on another face. Ru(cyclo[C(CHCH3)CHCHCHCH])(dmpd)* has a ring that lies on the slab, and holds its Ru by only one carbon, so it's well on the way to splitting. ", "rev-vdW-DF2": -3.06, "r²SCAN+rVV10": -3.33, "optB88-vdW": -2.86, "RPBE": -1.83}], "agreement": {"margin": 0.05, "all methods but RPBE": {"on_each_member's_sign": {"agree": 2, "disagree": 0}, "on_each_pair's_order": {"agree": 1, "disagree": 0}}, "all methods": {"on_each_member's_sign": {"agree": 2, "disagree": 0}, "on_each_pair's_order": {"agree": 1, "disagree": 0}}, "r²SCAN+rVV10 against rev-vdW-DF2": {"on_each_member's_sign": {"agree": 2, "disagree": 0}, "on_each_pair's_order": {"agree": 1, "disagree": 0}, "mean_difference": -0.25, "mean_absolute_difference_as_percent_of_the_mean_size": 8.6, "mean_absolute_difference_in_changes_between_members_as_percent_of_their_mean_size": 14.3}, "optB88-vdW against rev-vdW-DF2": {"on_each_member's_sign": {"agree": 2, "disagree": 0}, "on_each_pair's_order": {"agree": 1, "disagree": 0}, "mean_difference": 0.255, "mean_absolute_difference_as_percent_of_the_mean_size": 8.7, "mean_absolute_difference_in_changes_between_members_as_percent_of_their_mean_size": 39.3}, "RPBE against rev-vdW-DF2": {"on_each_member's_sign": {"agree": 2, "disagree": 0}, "on_each_pair's_order": {"agree": 1, "disagree": 0}, "mean_difference": 1.45, "mean_absolute_difference_as_percent_of_the_mean_size": 49.7, "mean_absolute_difference_in_changes_between_members_as_percent_of_their_mean_size": 157.1}}}, {"quantity": "the barrier, as the rise from the reactants to the highest of them, the top and the products, in eV", "methods_and_checks": ["Plane-wave PAW DFT. rev-vdW-DF2 made the structures and vibrations, from starts that learned potentials proposed, and r²SCAN+rVV10, optB88-vdW and RPBE are single points on those structures. optB88-vdW is close kin to rev-vdW-DF2, so their agreement shows little, and RPBE has no dispersion, so it binds large fragments too weakly. A star marks what is adsorbed. Each fragment is alone in its cell on a clean face, where a film that grows is crowded and rough. Energies are electronic, with no zero-point energy unless they say so. Against 15 barriers of small molecules on Ru, Rh, Ir and NiAl, derived from measurements (three are those of functionals that match molecular beams, one of them RPBE), the mean absolute error was 0.41 eV (46% of the mean size) in rev-vdW-DF2, 0.50 (55%) in r²SCAN+rVV10, 0.35 (39%) in optB88-vdW and 0.16 (18%) in RPBE. On average rev-vdW-DF2 put the 7 from the gas 0.56 eV (77%) too low, the 5 splittings on the surface 0.29 eV (31%) too low and the 3 recombinations 0.28 eV (22%) too high. In rev-vdW-DF2, 29 differences between them of over 0.2 eV (0.87 on average) were 58% off, and 86% had the right sign. So rev-vdW-DF2 missed our pass mark (0.2 eV and 25%, with differences under 50% off and 85% right in sign). RPBE met it. Trends between faces are barely tested. No measured case had a halogen, a precursor or a large ligand, or was on Mo or a silicide. In all 26 whole reactions that were checked against tabulated enthalpies (of metal halides, carbonyls and RuO₄), all four methods put the way from the gaseous precursor to the film too far uphill, by a mean 1.6 to 1.9 eV a molecule (47% to 57% of the mean size). Their spread doesn't show this error, and how it's shared among the steps is unknown."], "members": [{"member": "Ru(0001)", "note": "Ru(EtCp)(dmpd)* is taken as it lands from the gas, with no full bond from its Ru to the slab. A form with one may be much lower, and may be the one in which it lands on another face. Ru(cyclo[C(CHCH3)CHCHCHCH])(dmpd)* has a ring that lies on the slab, and holds its Ru by only one carbon, so it's well on the way to splitting.", "rev-vdW-DF2": 0.31, "r²SCAN+rVV10": 0.33, "optB88-vdW": 0.43, "RPBE": 0.55}, {"member": "Ru(10-11)", "note": "Ru(EtCp)(dmpd)* is taken as it lands from the gas, with no full bond from its Ru to the slab. A form with one may be much lower, and may be the one in which it lands on another face. Ru(cyclo[C(CHCH3)CHCHCHCH])(dmpd)* has a ring that lies on the slab, and holds its Ru by only one carbon, so it's well on the way to splitting. ", "rev-vdW-DF2": 0.34, "r²SCAN+rVV10": 0.36, "optB88-vdW": 0.5, "RPBE": 0.3}], "agreement": {"margin": 0.05, "all methods but RPBE": {"on_each_member's_sign": {"agree": 2, "disagree": 0}, "on_each_pair's_order": {"agree": 0, "disagree": 0, "too_close_to_tell": 1}}, "all methods": {"on_each_member's_sign": {"agree": 2, "disagree": 0}, "on_each_pair's_order": {"agree": 0, "disagree": 1}}, "r²SCAN+rVV10 against rev-vdW-DF2": {"on_each_member's_sign": {"agree": 2, "disagree": 0}, "on_each_pair's_order": {"agree": 0, "disagree": 0, "too_close_to_tell": 1}, "mean_difference": 0.02, "mean_absolute_difference_as_percent_of_the_mean_size": 6.2, "mean_absolute_difference_in_changes_between_members_as_percent_of_their_mean_size": null}, "optB88-vdW against rev-vdW-DF2": {"on_each_member's_sign": {"agree": 2, "disagree": 0}, "on_each_pair's_order": {"agree": 0, "disagree": 0, "too_close_to_tell": 1}, "mean_difference": 0.14, "mean_absolute_difference_as_percent_of_the_mean_size": 43.1, "mean_absolute_difference_in_changes_between_members_as_percent_of_their_mean_size": null}, "RPBE against rev-vdW-DF2": {"on_each_member's_sign": {"agree": 2, "disagree": 0}, "on_each_pair's_order": {"agree": 0, "disagree": 0, "too_close_to_tell": 1}, "mean_difference": 0.1, "mean_absolute_difference_as_percent_of_the_mean_size": 43.1, "mean_absolute_difference_in_changes_between_members_as_percent_of_their_mean_size": null}}}]}